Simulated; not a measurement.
{"formula": "Ti5CrCo6", "space_group": "Cmmm", "property": "relaxed structure and formation energy", "method": {"name": "r²SCAN", "program": "dft", "known_error": "On magnetic metals in our tests, it missed measured formation enthalpies by 0.08 eV per atom and volumes by 2% on average. Its competing phases and elements may have used any of our builds. Put on one zero, their energies agreed within 0.13 meV per atom in nine of ten, but about one magnetic run in fifty ended in another state."}, "notes": ["A learned potential took the relaxation's first steps, and DFT finished it. No distortion of lower symmetry was looked for, except any that an order of spins or orbitals brings, so the crystal may be unstable against one.", "The hull is built from a list of measured and predicted phases of these elements, in the same method. Most of those were relaxed by a learned potential and then loosely by DFT, which in a few left the potential's cell as it was.", "In our tests the cohesive energies of 22 transition metals missed by 0.4 eV per atom on average, and a compound carries its elements' errors in proportion.", "The states at the Fermi level are averaged over about 0.1 eV.", "A label such as Ti1 counts that element's sites, in the structure's order.", "Our list of phases has no other structure of this formula, so none was compared.", "r²SCAN puts the magnetic metals Cr, Fe and Co too low in energy beside many of their compounds, so one that has been made can seem unstable, most of all where that element is among its competing phases. In our tests, the formation energies of CoSb, Co₂P, Zr₂Co, HfCo₂, FeGe, FeSi and Cr₃Si lay about 0.1 to 0.2 eV per atom above measured ones, but those of Pt's alloys with Cr or Fe (CrPt₃, FePt, FePt₃ and Fe₃Pt) lay about as far below.", "r²SCAN can give a metal moments that are too large, or that the real one lacks, and can choose the wrong order."], "values": {"formation_energy_eV_per_atom": -0.35, "energy_above_hull_meV_per_atom": 0, "cohesive_energy_eV_per_atom": 4.96, "band_gap_eV": 0.0, "states_at_fermi_level_per_eV_per_atom": 0.41, "unenhanced_sommerfeld_coefficient_mJ_per_K2_per_mol_of_atoms": 0.97, "density_g_per_cm3": 6.83, "volume_Å3_per_atom": 13.07, "magnetic_order": "ferromagnetic", "kind_of_order_is_decided_in_this_method": true, "net_moment_μB_per_formula_unit": 7.77, "dimensions_of_bonding": 3, "is_polar": false, "nearest_neighbours_Å": {"Ti–Co": 2.54, "Cr–Co": 2.59}, "neighbours": {"Ti1": "8 Co (4 at 2.55 and 4 at 2.59 Å), 4 Ti at 2.97 Å and 2 Cr at 2.97 Å", "Ti2": "8 Co (4 at 2.55 and 4 at 2.57 Å) and 6 Ti at 2.97 Å", "Ti3": "8 Co (2 at 2.54, 4 at 2.57 and 2 at 2.60 Å), 2 Cr at 2.92 Å and 4 Ti (2 at 2.97 and 2 at 3.07 Å)", "Cr": "8 Co at 2.59 Å and 6 Ti (4 at 2.92 and 2 at 2.97 Å)", "Co1": "6 Ti (2 at 2.54 and 4 at 2.55 Å), 2 Cr at 2.59 Å and 6 Co (1 at 2.89, 4 at 2.99 and 1 at 3.05 Å)", "Co2": "7 Ti at 2.55 to 2.60 Å, 1 Cr at 2.59 Å and 6 Co (2 at 2.93, 2 at 2.97 and 2 at 2.99 Å)"}, "lowest_mixture_of_other_formulas": [{"formula": "TiCo", "space_group": "Pm-3m", "share_of_atoms": 0.833, "formation_energy_eV_per_atom": -0.408, "structure_is_from": "the Materials Project"}, {"formula": "Co", "share_of_atoms": 0.083}, {"formula": "Cr", "share_of_atoms": 0.083}], "energy_above_that_mixture_meV_per_atom": -10}, "structure": {"cell": {"a": 4.198, "b": 12.582, "c": 5.938}, "sites": [["Ti", "2a", 0, 0, 0], ["Ti", "4i", 0, 0.3333, 0], ["Ti", "4j", 0, 0.339, 0.5], ["Cr", "2d", 0, 0, 0.5], ["Co", "4l", 0, 0.5, 0.2433], ["Co", "8n", 0, 0.1689, 0.25]], "relaxed_in": "r²SCAN", "before_relaxation": {"source": "a calculated one from the Alexandria database", "space_group": "Cmmm", "cell": {"a": 4.191, "b": 12.557, "c": 5.934}, "sites": [["Ti", "2a", 0, 0, 0], ["Ti", "4i", 0, 0.3332, 0], ["Ti", "4j", 0, 0.3396, 0.5], ["Cr", "2d", 0, 0, 0.5], ["Co", "4l", 0, 0.5, 0.2422], ["Co", "8n", 0, 0.1691, 0.2502]]}}, "notes_on_the_results": {"notes": ["The formation energy is relative to ω-Ti (lower in r²SCAN than its usual form), antiferromagnetic bcc Cr and ferromagnetic fcc Co (lower in r²SCAN than its usual form)."]}, "run_times": {"relaxation_and_ground_state": ["The learned potential PET-OMat, first guess at the structure, which DFT may not use (12 atoms): 12 s on 4 vCPUs (AMD EPYC).", "r²SCAN single point (12 atoms, 72 k-points, spin-polarised): 43 s on 4 vCPUs (AMD EPYC).", "r²SCAN single point (12 atoms, 320 k-points, spin-polarised, light settings): 34 s on 16 vCPUs (AMD EPYC).", "r²SCAN relaxation, 4 runs (spin-polarised): from 22 s (12 atoms, 270 k-points, 5 steps) to 92 s (24 atoms, 162 k-points, 6 steps) on 16 vCPUs (AMD EPYC), summing to 4.8 min.", "r²SCAN single point (12 atoms, 320 k-points, light settings): 19 s on 4 vCPUs (AMD EPYC).", "r²SCAN single point, 23 runs (spin-polarised): from 11 s (12 atoms, 320 k-points, light settings) to 86 s (48 atoms, 100 k-points, light settings) on 16 vCPUs (AMD EPYC), summing to 13 min.", "r²SCAN single point with band energies (12 atoms, 540 k-points, bands at 244 k-points, spin-polarised): 34 s on 16 vCPUs (AMD EPYC).", "Together these used 5.0 vCPU-hours."]}}